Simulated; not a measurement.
{"formula": "Mn2SnF6", "space_group": "C2/m", "property": "refractive index and optical absorption", "method": {"name": "r²SCAN+U by independent particles, moved to HSE06's gap, without excitons, local fields, phonons or spin–orbit coupling", "program": "dft", "known_error": "We have no test on magnets, and in our tests on 54 other crystals with direct gaps over 1.2 eV, it missed the refractive index measured below the gap by 3% on average."}, "notes": ["In a magnet one shift for all transitions is crude, and those within an ion's own shell, which colour many such crystals, are missing.", "The onsets share the error of HSE06's gap. We have no test on such salts of divalent manganese, and in our tests on ten ionic halides without moments, to which it gave 4 to 6 eV, HSE06 was 1.1 to 2.6 eV narrower than the measured band gap.", "The remaining notes are on the crystal's structure and ground state.", "In our tests on five chlorides and bromides, the gap in r²SCAN with a U was up to 1.5 eV too narrow. We have tested no fluoride, whose gap may be several eV too narrow.", "r²SCAN+U can choose the wrong magnetic order, or give one to a crystal that really has none."], "values": {"refractive_index_at_long_wavelengths": 1.62, "electronic_permittivity": 2.64, "refractive_index_at_589_nm": 1.65, "refractive_index_at_589_nm_by_polarisation": {"at 6° from a": 1.65, "along b": 1.66, "nearly perpendicular to the ab plane": 1.66}, "birefringence_at_long_wavelengths": 0.015, "birefringence_at_589_nm": 0.016, "abbe_number": 28, "onset_of_direct_absorption_at_1_per_μm_eV": 4.27, "onset_above_band_gap_eV": 0.16, "onset_of_direct_absorption_at_10_per_μm_eV": 5.43, "direct_absorption_at_589_nm_per_μm": 0, "efficiency_of_an_ideal_solar_cell_0.5_μm_thick_by_direct_absorption_percent": 0.0}, "structure": {"cell": {"a": 10.72, "b": 4.071, "c": 7.419, "beta": 118.6}, "sites": [["Mn", "4i", 0.1752, 0, 0.6052], ["Sn", "2a", 0, 0, 0], ["F", "4i", 0.0141, 0, 0.6881], ["F", "4i", 0.2821, 0, 0.4108], ["F", "4i", 0.352, 0, 0.8933]], "relaxed_in": "r²SCAN+U (U = 1.7 eV on Mn)", "starting_structure": "a calculated one from the Alexandria database"}, "ground_state": {"method": "r²SCAN+U", "program": "dft", "energy_above_hull_meV_per_atom": 75, "magnetic_order": "antiferromagnetic"}, "notes_on_the_results": {"notes": ["Every transition is moved up by 0.89 eV, which makes the least direct gap 4.14 eV, as in HSE06. The band gap in HSE06 is 4.11 eV, and without phonons nothing is absorbed between the two.", "The transition across r²SCAN+U's least direct gap is weak: its Kane energy 2|p|²/m is 0.11 eV, as a mean over polarisations. The first transition at that point whose mean Kane energy is 1 eV or more lies 1.34 eV higher.", "Some polarisation reaches 1 per μm at 4.23 eV, and at 4.88 eV all of them do, a spread of 0.65 eV. The first polarisation lies at 6° from c and the last along b, 84° apart.", "Up to 11 eV, the mean ε₂, smoothed by 0.1 eV, has peaks of 3.3 at 6.3 eV, 1.4 at 8.2 eV and 2.2 at 10.0 eV."]}, "run_times": {"this_property": ["HSE06 single point with band energies (18 atoms, 18 k-points, bands at 7 k-points, spin-polarised): 35 s on 16 vCPUs (AMD EPYC).", "r²SCAN+U single point with independent-particle optics (18 atoms, 144 k-points, 165 bands, k·p interpolation between the k-points, spin-polarised): 96 s on 16 vCPUs (AMD EPYC).", "r²SCAN+U single point with independent-particle optics (18 atoms, 144 k-points, 1 k-point for the optics, 50 empty bands, spin-polarised): 73 s on 16 vCPUs (AMD EPYC).", "Together these used 54 vCPU-minutes."]}}